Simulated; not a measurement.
{"formula": "CuAlTeSe", "space_group": "Cc", "property": "spin–orbit splittings at the band edges", "method": {"name": "r²SCAN with spin–orbit coupling", "program": "dft", "known_error": "In our tests on 11 semiconductors with no atom heavier than tellurium, r²SCAN's split-off energies were typically 5% under the measured ones (in Carrier and Wei, arXiv:cond-mat/0403409), while its gaps are usually too narrow, and its spin splittings have had only one test against measurement (Sakano et al., arXiv:1205.3005)."}, "notes": ["The bands, and so the gap, were made self-consistent with spin–orbit coupling, with no atom moved.", "The remaining notes are on the crystal's structure and ground state.", "r²SCAN puts Cu's and Ag's filled d levels too high, so such a compound's gap is typically 0.6 to 1.1 eV too narrow, and can close."], "structure": {"cell": {"a": 8.228, "b": 8.224, "c": 7.036, "beta": 125}, "sites": [["Cu", "4a", 0, 0.1374, 0], ["Al", "4a", 0.0245, 0.3869, 0.499], ["Te", "4a", 0.1355, 0.1218, 0.7498], ["Se", "4a", 0.1385, 0.3758, 0.2491]], "relaxed_in": "r²SCAN", "starting_structure": "a calculated one from the Open Quantum Materials Database"}, "values": {"r²SCAN_gap_without_the_coupling_eV": 1.52, "r²SCAN_gap_with_the_coupling_eV": 1.46, "valence_top_at": "Γ", "conduction_bottom_at": "Γ", "valence_split_off_energy_eV": 0.28, "valence_spin_splitting_meV": 2, "valence_spin_splitting_coefficient_α_eV_Å": 0.2, "conduction_spin_splitting_meV": 1, "conduction_spin_splitting_coefficient_α_eV_Å": 0.23}, "ground_state": {"method": "r²SCAN", "program": "dft", "energy_above_hull_meV_per_atom": 16, "magnetic_order": "none"}, "notes_on_the_results": {"notes": ["Without the coupling, the valence edge at Γ has three levels within 190 meV. With it, the second pair of levels there lies 133 meV lower than the first, and the third 372 meV lower. That fits one threefold level which the crystal field has split, with a split-off energy of 276 meV, though the levels' orbitals weren't examined.", "Without the coupling, the conduction edge isn't a threefold level that lies clear of the other bands, so it gets no split-off energy.", "Spins at the valence edge: the band's two branches lie 2.3 meV apart. The edge lies 0.008 Å⁻¹ from Γ, where time reversal makes them meet, and under 1 meV higher than the band there. Near Γ they part by 2αk, with a linear coefficient α of 0.20 eV Å roughly along [1 0 1], 0.15 along [0 1 0], and next to nothing at right angles to both. The spins mix Rashba's pattern with Dresselhaus's. Their component along any one axis makes up at most 63% of their squared length, with each direction of k weighted by its splitting squared.", "Spins at the conduction edge: the band's two branches lie 1.3 meV apart. Near Γ they part by 2αk, with a linear coefficient α of 0.23 eV Å roughly along [2 0 3], 0.17 along [0 1 0], and next to nothing at right angles to both. The spins circle round the point at right angles to k, in Rashba's pattern. Their component along any one axis makes up at most 63% of their squared length, with each direction of k weighted by its splitting squared."]}, "run_times": {"this_property": ["r²SCAN+SOC single point with band energies (8 atoms, 60 k-points, with a search for the band edges): 1.8 min on 16 vCPUs (AMD EPYC)."]}}